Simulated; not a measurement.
{"series": "Core levels of the products of the adsorption of the compounds SiX4 on bare monoclinic HfO₂(001)", "what_changes": "the ligands", "about": "These values are gathered from the members' own records, and the series may have further members that aren't given here. A pair of members is compared in the methods that have both. The methods disagree on it if two put it in opposite orders, each by more than any stated margin, and it's otherwise too close to tell if one is within that margin. Signs are counted likewise. A percentage is null where the mean size is within the margin. Agreement between methods doesn't show that they're right.", "quantities": [{"quantity": "Si 2p3/2 binding energy from the clean face's vacuum level, in eV", "methods_and_checks": ["Plane-wave PAW DFT in VASP 6.6.1, as the difference of total energies with and without a core hole, corrected on a surface for the hole's periodic images. Each functional takes the same structure, which r²SCAN+rVV10 in our DFT code relaxed, mostly from a learned potential's proposal. Each element's binding energies are tied to one measured line, so the functionals' agreement on their size shows little, and it's their changes between members that test them. The runs have a frozen core, and on our test molecules r²SCAN's 2p shifts of Al, Si, P and S were on average 6 to 7% larger than all-electron PySCF's, by up to 0.6 eV, and some metals' were off by as large a share or more. A small shift whose initial- and final-state parts nearly cancel can be off by a larger one. A member with unlike atoms of an element gives the sort that its note names. Unless the quantity names an element, that atom can be of another element from one member to the next, as the one that binds comes first. Outside metals each face has its own zero, its vacuum level, so a change of binding energy between faces includes that of their potentials, and spectra wouldn't show it as it stands. Members can differ in their site and coverage, and their own records have the known errors."], "members": [{"member": "SiH4", "note": "2p3/2 of Si in SiH3, bonded to 3 H, and to O of the surface; its sort is unchecked against measurements", "r²SCAN": 107.55, "HSE06": 107.62, "PBEsol": 107.42}, {"member": "SiF4", "note": "2p3/2 of Si in F3Si, bonded to 3 F, and to O of the surface; its sort is unchecked against measurements", "r²SCAN": 110.35, "HSE06": 110.45, "PBEsol": 110.03}, {"member": "SiCl4", "note": "2p3/2 of Si in Cl3Si, bonded to 3 Cl, and to O of the surface; its own record has a doubt; its sort is unchecked against measurements", "r²SCAN": 109.13, "HSE06": 109.21, "PBEsol": 108.91}, {"member": "Si(OEt)4", "note": "2p3/2 of Si in C6H15O3Si, bonded to 3 O, and to O of the surface; its sort is unchecked against measurements", "r²SCAN": 108.86, "HSE06": 108.92, "PBEsol": 108.63}], "agreement": {"margin": 0.1, "all methods": {"on_each_member's_sign": {"agree": 4, "disagree": 0}, "on_each_pair's_order": {"agree": 6, "disagree": 0}}, "HSE06 against r²SCAN": {"on_each_member's_sign": {"agree": 4, "disagree": 0}, "on_each_pair's_order": {"agree": 6, "disagree": 0}, "mean_difference": 0.0775, "mean_absolute_difference_as_percent_of_the_mean_size": 0.1, "mean_absolute_difference_in_changes_between_members_as_percent_of_their_mean_size": 1.5}, "PBEsol against r²SCAN": {"on_each_member's_sign": {"agree": 4, "disagree": 0}, "on_each_pair's_order": {"agree": 6, "disagree": 0}, "mean_difference": -0.225, "mean_absolute_difference_as_percent_of_the_mean_size": 0.2, "mean_absolute_difference_in_changes_between_members_as_percent_of_their_mean_size": 6.7}}}, {"quantity": "shift of the named atom's line from the free molecule's, in eV", "methods_and_checks": ["Plane-wave PAW DFT in VASP 6.6.1, as the difference of total energies with and without a core hole, corrected on a surface for the hole's periodic images. Each functional takes the same structure, which r²SCAN+rVV10 in our DFT code relaxed, mostly from a learned potential's proposal. Each element's binding energies are tied to one measured line, so the functionals' agreement on their size shows little, and it's their changes between members that test them. The runs have a frozen core, and on our test molecules r²SCAN's 2p shifts of Al, Si, P and S were on average 6 to 7% larger than all-electron PySCF's, by up to 0.6 eV, and some metals' were off by as large a share or more. A small shift whose initial- and final-state parts nearly cancel can be off by a larger one. A member with unlike atoms of an element gives the sort that its note names. Unless the quantity names an element, that atom can be of another element from one member to the next, as the one that binds comes first. Outside metals each face has its own zero, its vacuum level, so a change of binding energy between faces includes that of their potentials, and spectra wouldn't show it as it stands. Members can differ in their site and coverage, and their own records have the known errors."], "members": [{"member": "SiH4", "note": "2p3/2 of Si in SiH3, bonded to 3 H, and to O of the surface; counted from free SiH4's Si bonded to 4 H; its sort is unchecked against measurements", "r²SCAN": 0.45, "HSE06": 0.52, "PBEsol": 0.32}, {"member": "SiF4", "note": "2p3/2 of Si in F3Si, bonded to 3 F, and to O of the surface; counted from free SiF4's Si bonded to 4 F; its sort is unchecked against measurements", "r²SCAN": -1.52, "HSE06": -1.52, "PBEsol": -1.56}, {"member": "SiCl4", "note": "2p3/2 of Si in Cl3Si, bonded to 3 Cl, and to O of the surface; counted from free SiCl4's Si bonded to 4 Cl; its own record has a doubt; its sort is unchecked against measurements", "r²SCAN": -1.07, "HSE06": -1.07, "PBEsol": -1.08}, {"member": "Si(OEt)4", "note": "2p3/2 of Si in C6H15O3Si, bonded to 3 O, and to O of the surface; counted from free Si(OEt)4's Si bonded to 4 O; its sort is unchecked against measurements", "r²SCAN": 1.35, "HSE06": 1.37, "PBEsol": 1.27}], "agreement": {"margin": 0.1, "all methods": {"on_each_member's_sign": {"agree": 4, "disagree": 0}, "on_each_pair's_order": {"agree": 6, "disagree": 0}}, "HSE06 against r²SCAN": {"on_each_member's_sign": {"agree": 4, "disagree": 0}, "on_each_pair's_order": {"agree": 6, "disagree": 0}, "mean_difference": 0.0225, "mean_absolute_difference_as_percent_of_the_mean_size": 2.1, "mean_absolute_difference_in_changes_between_members_as_percent_of_their_mean_size": 2.3}, "PBEsol against r²SCAN": {"on_each_member's_sign": {"agree": 4, "disagree": 0}, "on_each_pair's_order": {"agree": 6, "disagree": 0}, "mean_difference": -0.065, "mean_absolute_difference_as_percent_of_the_mean_size": 5.9, "mean_absolute_difference_in_changes_between_members_as_percent_of_their_mean_size": 3.9}}}, {"quantity": "shift from the substrate's own line, of a surface atom that the species has changed, in eV", "methods_and_checks": ["Plane-wave PAW DFT in VASP 6.6.1, as the difference of total energies with and without a core hole, corrected on a surface for the hole's periodic images. Each functional takes the same structure, which r²SCAN+rVV10 in our DFT code relaxed, mostly from a learned potential's proposal. Each element's binding energies are tied to one measured line, so the functionals' agreement on their size shows little, and it's their changes between members that test them. The runs have a frozen core, and on our test molecules r²SCAN's 2p shifts of Al, Si, P and S were on average 6 to 7% larger than all-electron PySCF's, by up to 0.6 eV, and some metals' were off by as large a share or more. A small shift whose initial- and final-state parts nearly cancel can be off by a larger one. A member with unlike atoms of an element gives the sort that its note names. Unless the quantity names an element, that atom can be of another element from one member to the next, as the one that binds comes first. Outside metals each face has its own zero, its vacuum level, so a change of binding energy between faces includes that of their potentials, and spectra wouldn't show it as it stands. Members can differ in their site and coverage, and their own records have the known errors."], "members": [{"member": "SiH4", "note": "1s of surface O bonded to 2 Hf, and to Si of the species; its sort is unchecked against measurements", "r²SCAN": 1.44, "HSE06": 1.43, "PBEsol": 1.33}, {"member": "SiF4", "note": "4f7/2 of surface Hf bonded to 4 O, and to 2 F of the species; its sort is unchecked against measurements", "r²SCAN": 0.31, "HSE06": 0.33, "PBEsol": 0.32}, {"member": "SiCl4", "note": "4f7/2 of surface Hf bonded to 5 O, and to Cl of the species; its own record has a doubt; its sort is unchecked against measurements", "r²SCAN": -0.17, "HSE06": -0.18, "PBEsol": -0.15}, {"member": "Si(OEt)4", "note": "4f7/2 of surface Hf bonded to 5 O, and to 2 O of the species; its sort is unchecked against measurements", "r²SCAN": 0.2, "HSE06": 0.24, "PBEsol": 0.19}], "agreement": {"margin": 0.1, "all methods": {"on_each_member's_sign": {"agree": 4, "disagree": 0}, "on_each_pair's_order": {"agree": 5, "disagree": 0, "too_close_to_tell": 1}}, "HSE06 against r²SCAN": {"on_each_member's_sign": {"agree": 4, "disagree": 0}, "on_each_pair's_order": {"agree": 5, "disagree": 0, "too_close_to_tell": 1}, "mean_difference": 0.01, "mean_absolute_difference_as_percent_of_the_mean_size": 3.8, "mean_absolute_difference_in_changes_between_members_as_percent_of_their_mean_size": 3.6}, "PBEsol against r²SCAN": {"on_each_member's_sign": {"agree": 4, "disagree": 0}, "on_each_pair's_order": {"agree": 6, "disagree": 0}, "mean_difference": -0.0225, "mean_absolute_difference_as_percent_of_the_mean_size": 7.1, "mean_absolute_difference_in_changes_between_members_as_percent_of_their_mean_size": 8.3}}}]}